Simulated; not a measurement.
{"formula": "FeCr2S4", "space_group": "C2/m", "property": "band gap", "method": {"name": "HSE06, without phonons or spin–orbit coupling", "program": "dft", "known_error": "In our tests on 44 magnetic insulators of 3d metals, HSE06 missed the measured gap, mostly an edge of absorption, by 0.7 eV on average, and was usually too wide."}, "notes": ["The least direct gap is taken within one spin.", "HSE06's band edges were sought on its k-mesh, at points where the ground state's bands lie at or near their edges, and where its own levels pointed to a narrower gap. So a place that symmetry doesn't fix is usually taken from those bands, and is only rough.", "HSE06 can open a false gap in a magnetic chalcogenide, pnictide or intermetallic compound of V, Cr, Fe, Co or Ni that is really a metal, or make a real gap far too wide: in one of our tests three times the measured one.", "Coordinates of k are in the reciprocal axes of the conventional cell.", "The remaining notes are on the crystal's structure and ground state.", "A real form can lie above another if it is made at high pressure or temperature. DFT can also misrank two forms, as r²SCAN puts rutile above anatase, and hcp Co above bcc.", "r²SCAN's large moments can open a gap in a chalcogenide or pnictide of Fe, Co or Ni that is really a metal, as FeSe is, though a real gap may also be over twice as wide.", "r²SCAN can choose the wrong magnetic order, or give one to a crystal that really has none."], "caution": "The crystal's structure or ground state is in some doubt; see the notes after the results.", "structure": {"cell": {"a": 12.849, "b": 3.458, "c": 6.03, "beta": 118.29}, "sites": [["Fe", "2a", 0, 0, 0], ["Cr", "4i", 0.2609, 0, 0.2715], ["S", "4i", 0.1299, 0, 0.4519], ["S", "4i", 0.366, 0, 0.0291]], "relaxed_in": "r²SCAN", "starting_structure": "a calculated one from the Materials Project"}, "values": {"band_gap_eV": 1.58, "gap_type": "between opposite spins", "valence_top_at": "zone-boundary point k = (1, 0, −0.5)", "conduction_bottom_at": "near k = (1, 0.19, −0.5)", "least_direct_gap_eV": 1.94, "least_direct_gap_at": "near k = (1, 0.17, −0.5)"}, "ground_state": {"method": "r²SCAN", "program": "dft", "energy_above_hull_meV_per_atom": 30, "band_gap_eV": 0.07, "magnetic_order": "ferrimagnetic", "kind_of_order_is_decided_in_this_method": false}, "notes_on_the_results": {"notes": ["The valence top is in the minority spin, and the conduction bottom in the other.", "The remaining notes are on the crystal's structure and ground state.", "The crystal lies 30 meV per atom above another structure of this formula, a measured one (COD 9012149) in space group Fd-3m.", "The magnetic order is undecided, since the lowest states are too close to rank with confidence.", "The gap depends on the order: in r²SCAN and on the same k-points, another state, with opposed spins and no net moment, has a gap of 0.50 eV."]}, "run_times": {"this_property": ["HSE06 single point with band energies (7 atoms, 72 k-points, bands at 14 k-points, spin-polarised): 33 s on 16 vCPUs (AMD EPYC)."]}}